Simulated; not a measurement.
{"formula": "Cs2NpO2Br4", "space_group": "C2/m", "property": "Mössbauer parameters", "of": {"nucleus": "237Np"}, "method": {"name": "r²SCAN", "program": "dft", "known_error": "In our tests its isomer shifts missed 6 measured ones by 6 mm/s on average, of a range of 92."}, "notes": ["The parameters are for atoms at rest. They are calculated with harder PAW data than usual. Velocities are for the γ ray of 59.54 keV. They are calculated without the U, on the structure and in the magnetic order that r²SCAN+U gave. The coupling is eQVzz, for the ground level's tabulated quadrupole moment Q of +3886 mb (Stone, IAEA, INDC(NDS)-0833, 2021).", "The isomer shift is against NpAl₂, from the density at the nucleus by a straight line that is fitted to the measured shifts of 6 sites. So few sites, of which only one is in a metal, make the known error itself unsure. The one of Np(VI) was missed by 16 mm/s when it was left out of the fit. We haven't compared this nucleus's calculated couplings with measured ones.", "Spin–orbit coupling is left out, which can move the gradients at and beside Np. In our tests it moved some heavy elements' by next to nothing, and Bi's in Bi₂Se₃ by over half.", "The gradients are those of the magnetic state, whose order, uneven filling of the orbitals or slight distortion can give a site a gradient or an asymmetry that the structure's symmetry forbids.", "The remaining notes are on the crystal's structure and ground state.", "The ground state's moments on neptunium are the spins alone, without the orbital moments that spin–orbit coupling brings. The real moments on neptunium, and their order, may be quite different, or they may vanish.", "With spin–orbit coupling a gap in r²SCAN+U is usually too narrow, so it needn't be nearer the real one than the gap without.", "r²SCAN+U can choose the wrong magnetic order, or give one to a crystal that really has none."], "caution": "The crystal's structure or ground state is in some doubt; see the notes after the results.", "values": {"sites": {"Np": {"isomer_shift_mm_per_s": -41, "quadrupole_coupling_mm_per_s": null}}}, "structure": {"cell": {"a": 12.431, "b": 8.078, "c": 6.14, "beta": 101.51}, "sites": [["Cs", "4i", 0.3329, 0, 0.6772], ["Np", "2a", 0, 0, 0], ["O", "4i", 0.1125, 0, 0.2235], ["Br", "8j", 0.1014, 0.253, 0.7952]], "relaxed_in": "r²SCAN+U (U = 1 eV on Np)", "starting_structure": "a calculated one, made by putting other elements into a structure from the Materials Project or the Crystallography Open Database and relaxing it with the learned potential PET-OMat"}, "ground_state": {"method": "r²SCAN+U", "program": "dft", "energy_above_hull_meV_per_atom": 28, "magnetic_order": "ferromagnetic", "kind_of_order_is_decided_in_this_method": false}, "notes_on_the_results": {"notes": ["At Np the calculation gives a quadrupole coupling eQVzz of +159.24 mm/s, from Vzz = +81.4 towards a neighbouring O and η = 0.08, with Vzz in 10²¹ V/m².", "No quadrupole coupling is given as a value, since the f shell may be partly filled, and this calculation can't be relied on for which of its orbitals are filled.", "No hyperfine field is given, since at Np it usually comes mostly from the 5f electrons' orbital moment, which needs spin–orbit coupling.", "The remaining notes are on the crystal's structure and ground state.", "One compound that might be among its lowest competing phases, Cs₇Np₃O₆Br₁₂ (structure by analogy, space group I-43d, with 56 atoms in its primitive cell), went uncalculated, so the energy above the hull may be too low.", "Another structure of this formula, one built by analogy with a form of Cs₂UO₂Br₄, in space group P2_1/c, lies 10 meV per atom below the crystal.", "The magnetic order is undecided, since the lowest states are too close to rank with confidence.", "The gap depends on the order: in r²SCAN+U and on the same k-points, another state, with opposed spins and no net moment, has a gap that is 0.07 eV wider.", "The electrons with a U may settle in several states, and this is the lowest that a search found in this cell."]}, "run_times": {"this_property": ["r²SCAN single point (9 atoms, 30 k-points, spin-polarised): 26 s on 4 vCPUs (Intel Xeon).", "r²SCAN single point (9 atoms, 126 k-points, spin-polarised): 22 s on 16 vCPUs (Intel Xeon).", "r²SCAN single point with electric field gradients (9 atoms, 126 k-points, spin-polarised, 800 eV cutoff): 75 s on 16 vCPUs (Intel Xeon).", "Together these used 28 vCPU-minutes."]}}